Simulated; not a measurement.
{"formula": "CsK2Cu2F7", "space_group": "I4/mmm", "property": "electric field gradients and quadrupole couplings", "method": {"name": "r²SCAN+U (U = 3 eV on Cu)", "program": "dft", "known_error": "In our tests on 74 crystals, none a known magnet or with a U, 83 quadrupole couplings lay typically 10% from the measured ones, but small ones can be far off, and in four salts with nearly degenerate d orbitals Fe's Mössbauer splittings were mostly 1.6 to 3 times too large."}, "notes": ["The gradients are for atoms at rest. Vzz is the tensor's principal value of largest size. A coupling is the size of eQVzz/h, for the isotope's tabulated quadrupole moment Q (Stone, IAEA, INDC(NDS)-0833, 2021). A site's number counts its element's sites in the structure's order.", "The gradients are those of the magnetic state, whose order, uneven filling of the orbitals or slight distortion can give a site a gradient or an asymmetry that the structure's symmetry forbids. Where it makes a site's atoms differ, the largest is given. An NQR line leaves out the hyperfine field of that order, which would split it.", "The remaining notes are on the crystal's structure and ground state.", "In our tests on five chlorides and bromides, the gap in r²SCAN with a U was up to 1.5 eV too narrow. We have tested no fluoride, whose gap may be several eV too narrow.", "r²SCAN+U can choose the wrong magnetic order, or give one to a crystal that really has none."], "caution": "The crystal's structure or ground state is in some doubt; see the notes after the results.", "values": {"sites": {"Cs": {"Vzz_1e21_V_per_m2": 0.061, "asymmetry": 0.0, "isotope": "133Cs", "quadrupole_coupling_size_MHz": 0.005, "highest_NQR_line_MHz": 0.0011}, "K": {"Vzz_1e21_V_per_m2": -0.93, "asymmetry": 0.0, "isotope": "39K", "quadrupole_coupling_size_MHz": 1.35, "highest_NQR_line_MHz": 0.676}, "Cu": {"Vzz_1e21_V_per_m2": 29.8, "asymmetry": 0.0, "Vzz_axis": "along c (towards a neighbouring F)", "isotope": "63Cu", "quadrupole_coupling_size_MHz": 158, "highest_NQR_line_MHz": 79.2}, "F1": {"Vzz_1e21_V_per_m2": 14.6, "asymmetry": 0.0}, "F2": {"Vzz_1e21_V_per_m2": 9.63, "asymmetry": 0.0}, "F3": {"Vzz_1e21_V_per_m2": 9.37, "asymmetry": 0.06}}}, "structure": {"cell": {"a": 4.236, "c": 20.488}, "sites": [["Cs", "2a", 0, 0, 0], ["K", "4e", 0, 0, 0.1828], ["Cu", "4e", 0, 0, 0.4018], ["F", "2b", 0, 0, 0.5], ["F", "4e", 0, 0, 0.3102], ["F", "8g", 0, 0.5, 0.1015]], "relaxed_in": "r²SCAN+U (U = 3 eV on Cu)", "starting_structure": "a calculated one from the Alexandria database"}, "ground_state": {"method": "r²SCAN+U", "program": "dft", "energy_above_hull_meV_per_atom": 51, "magnetic_order": "antiferromagnetic"}, "notes_on_the_results": {"notes": ["By Löwdin's projections, Cu's d orbitals hold 9.15 electrons, and dxy + dx²−y² − (dxz + dyz)/2 − dz² is +0.80, with z along the axis of Vzz. These counts move charge from anions to cations, so they compare only between sites with like neighbours, and to about 0.03 electron. A positive imbalance makes Vzz more positive, but uneven p orbitals, which aren't counted, often outweigh it.", "The remaining notes are on the crystal's structure and ground state.", "In rougher runs, whose k-points may differ, another magnetic order lies only 2.8 meV per Cu above the one that is given, and has a gap in r²SCAN+U that is about 0.4 eV narrower.", "The electrons with a U may settle in several states, and this is the lowest that a search found in this cell."]}, "run_times": {"this_property": ["r²SCAN+U single point with electric field gradients (24 atoms, 100 k-points, spin-polarised): 47 s on 16 vCPUs (Intel Xeon).", "r²SCAN+U single point (24 atoms, 100 k-points, spin-polarised): 64 s on 16 vCPUs (Intel Xeon).", "Together these used 30 vCPU-minutes."]}}